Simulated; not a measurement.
{"formula": "Mg2Al3Ge", "space_group": "R-3m", "property": "relaxed structure and formation energy", "method": {"name": "r²SCAN", "program": "dft", "known_error": "On alloys and other crystals with few anions or none in our tests, it missed measured formation enthalpies by 0.05 eV per atom and volumes by 1.5% on average. Its competing phases and elements may have used any of our builds. Put on one zero, their energies agreed within 0.13 meV per atom in nine of ten, but about one magnetic run in fifty ended in another state."}, "notes": ["A learned potential took the relaxation's first steps, and DFT finished it. No distortion of lower symmetry was looked for, except any that an order of spins or orbitals brings, so the crystal may be unstable against one.", "The hull is built from a list of measured and predicted phases of these elements, in the same method. Most of those were relaxed by a learned potential and then loosely by DFT, which in a few left the potential's cell as it was.", "The states at the Fermi level are averaged over about 0.1 eV.", "The formation energy is relative to hcp Mg, fcc Al and diamond Ge.", "Our list of phases has no other structure of this formula, so none was compared."], "values": {"formation_energy_eV_per_atom": 0.016, "energy_above_hull_meV_per_atom": 192, "cohesive_energy_eV_per_atom": 3.0, "band_gap_eV": 0.0, "states_at_fermi_level_per_eV_per_atom": 0.41, "unenhanced_sommerfeld_coefficient_mJ_per_K2_per_mol_of_atoms": 0.97, "density_g_per_cm3": 3.06, "volume_Å3_per_atom": 18.27, "magnetic_order": "none", "dimensions_of_bonding": 3, "is_polar": false, "nearest_neighbours_Å": {"Al–Ge": 2.67, "Mg–Al": 3.14}, "neighbours": {"Mg": "9 Al (6 at 3.14 and 3 at 3.16 Å), 3 Ge at 3.17 Å and 4 Mg (1 at 3.20 and 3 at 3.32 Å)", "Al": "2 Ge at 2.67 Å, 4 Al at 2.70 Å and 6 Mg (4 at 3.14 and 2 at 3.16 Å)", "Ge": "6 Al at 2.67 Å and 6 Mg at 3.17 Å [icosahedron]"}, "lowest_mixture_of_other_formulas": [{"formula": "Mg2Ge", "space_group": "Fm-3m", "share_of_atoms": 0.5, "formation_energy_eV_per_atom": -0.351, "structure_is_from": "the Materials Project"}, {"formula": "Al", "share_of_atoms": 0.5}], "energy_above_that_mixture_meV_per_atom": 192}, "structure": {"cell": {"a": 5.397, "c": 13.035}, "sites": [["Mg", "6c", 0, 0, 0.3772], ["Al", "9d", 0.5, 0, 0.5], ["Ge", "3a", 0, 0, 0]], "relaxed_in": "r²SCAN", "before_relaxation": {"source": "a calculated one from the Alexandria database", "space_group": "R-3m", "cell": {"a": 5.336, "c": 13.863}, "sites": [["Mg", "6c", 0, 0, 0.3803], ["Al", "9d", 0.5, 0, 0.5], ["Ge", "3a", 0, 0, 0]]}}, "notes_on_the_results": {"notes": ["No lower state came from starting with parallel or opposed spins."]}, "run_times": {"relaxation_and_ground_state": ["The learned potential PET-MAD, first guess at the structure, which DFT may not use (6 atoms): 10 s on 4 vCPUs (Intel Xeon).", "r²SCAN single point, 8 runs: from 8 s (6 atoms, 400 k-points, light settings) to 21 s (6 atoms, 7×7×7 k-mesh, spin-polarised, light settings) on 4 vCPUs (Intel Xeon), summing to 1.8 min.", "r²SCAN single point, 2 runs (12 atoms, 200 k-points, spin-polarised, light settings): 8 to 11 s each on 16 vCPUs (Intel Xeon).", "r²SCAN relaxation (6 atoms, 7×7×7 k-mesh, 6 steps): 13 s on 4 vCPUs (Intel Xeon).", "r²SCAN relaxation (6 atoms, 1,024 k-points, 5 steps): 10 s on 16 vCPUs (Intel Xeon).", "r²SCAN single point with band energies (6 atoms, 432 k-points, bands at 189 k-points): 14 s on 4 vCPUs (Intel Xeon).", "Together these used 18 vCPU-minutes."]}}